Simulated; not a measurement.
{"formula": "Cs2NaZrOF5", "space_group": "I4mm", "property": "electric field gradients and quadrupole couplings", "method": {"name": "r²SCAN", "program": "dft", "known_error": "In our tests on 74 crystals, 83 quadrupole couplings of various elements lay typically 10% from the measured ones, and within 25% four times in five, though small ones can be far off."}, "notes": ["The gradients are for atoms at rest. Vzz is the tensor's principal value of largest size. A coupling is the size of eQVzz/h, for the isotope's tabulated quadrupole moment Q (Stone, IAEA, INDC(NDS)-0833, 2021). A site's number counts its element's sites in the structure's order.", "The remaining notes are on the crystal's structure and ground state.", "The gap of a halide in r²SCAN is typically 25 to 35% too narrow, by our tests."], "caution": "Some of these results are doubtful; see the notes after them.", "structure": {"cell": {"a": 6.322, "c": 8.952}, "sites": [["Cs", "4b", 0, 0.5, 0], ["Na", "2a", 0, 0, 0.2394], ["Zr", "2a", 0, 0, 0.7654], ["O", "2a", 0, 0, 0.9729], ["F", "2a", 0, 0, 0.5163], ["F", "8c", 0.2319, 0.2319, 0.7432]], "relaxed_in": "r²SCAN", "starting_structure": "a calculated one from the Alexandria database"}, "values": {"sites": {"Cs": {"Vzz_1e21_V_per_m2": -4.66, "asymmetry": 0.95, "isotope": "133Cs", "quadrupole_coupling_size_MHz": 0.387, "highest_NQR_line_MHz": 0.075}, "Na": {"Vzz_1e21_V_per_m2": -0.67, "asymmetry": 0.0, "Vzz_axis": "along c (along its bonds to F and O)", "isotope": "23Na", "quadrupole_coupling_size_MHz": 1.69, "highest_NQR_line_MHz": 0.844}, "Zr": {"Vzz_1e21_V_per_m2": -10.7, "asymmetry": 0.0, "isotope": "91Zr", "quadrupole_coupling_size_MHz": 45.6, "highest_NQR_line_MHz": 13.7}, "O": {"Vzz_1e21_V_per_m2": -3.78, "asymmetry": 0.0, "isotope": "17O", "quadrupole_coupling_size_MHz": 2.34, "highest_NQR_line_MHz": 0.702}, "F1": {"Vzz_1e21_V_per_m2": 2.44, "asymmetry": 0.0}, "F2": {"Vzz_1e21_V_per_m2": 3.26, "asymmetry": 0.68}}}, "ground_state": {"method": "r²SCAN", "program": "dft", "energy_above_hull_meV_per_atom": 11, "magnetic_order": "none"}, "notes_on_the_results": {"notes": ["Where the asymmetry is near 1, Vzz's sign and axis say little."]}, "run_times": {"this_property": ["r²SCAN single point with electric field gradients (10 atoms, 6×6×6 k-mesh): 16 s on 4 vCPUs (Intel Xeon)."]}}